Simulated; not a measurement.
{"formula": "Rb2ZnH4", "space_group": "Pnma", "property": "point defect", "of": {"defect": "Li on Zn's site"}, "method": {"name": "r²SCAN supercell at one k-point, searched from several starting structures in PBEsol, corrected for its size, and set against HSE06's band edges", "program": "VASP 6.6.1, with our DFT code for the band edges and the permittivity, and pydefect 0.10.1 for the correction", "known_error": "Twenty-four acceptors' levels were 0.26 eV from measured ones on average, and mostly too deep; formation energies were 0.5 eV off for Schottky and Frenkel pairs, nearly all in halides, and a like calculation of neutral oxygen vacancies was 0.8 eV off."}, "notes": ["Charges from +1 to −1 were calculated, in a supercell of 56 atoms whose images lie 10.1 Å apart. There, at one mean-value k-point, away from Γ, VASP relaxed ten defect structures with PBEsol, and then, with r²SCAN, the best at each charge that the defect held. A relaxation stops, often at its first step in the second functional, once it is predicted to gain under 4 meV more in the first or 8 meV in the second, and that gain is counted. One that runs out of steps may have up to 50 meV left. The size correction (after Kumagai and Oba) uses a static permittivity of 6.5 to 7.2 by axis.", "This Li has no valence electron left to give once the defect's charge is −1, so at +1 the further holes are on the host's atoms. Only the nearest neighbours are listed, so longer bonds may be left out. HSE06 often makes so wide a gap too narrow, by a few tenths of an eV or, in the widest, by over 2 eV, so levels may lie further from one edge or both than is given, and one just inside the true gap may be missed. The edges' error also passes into the formation energies of charged states, and of those with a shallow or localised carrier.", "The remaining notes are on the crystal's structure and ground state.", "The gap in r²SCAN is typically 20 to 30% too narrow, by our tests."], "caution": "Some of these results are doubtful; see the notes after them.", "values": {"host_band_gap_eV": 5.19, "stable_charges": [1, -1], "transition_levels": [{"charges": "+1/-1", "above_valence_band_eV": 2.71, "below_conduction_band_eV": 2.48}], "formation_energy_with_fermi_level_at_valence_band_top_eV": {"+1": -1.05, "0": 2.15, "-1": 4.37}, "formation_energy_with_fermi_level_in_mid_gap_eV": 1.55, "growth_for_these_energies": {"chemical_potentials_from_elements_at_0_K_eV": {"Li": -0.42, "Zn": -0.09}, "in_equilibrium_with": ["elemental Rb", "solid LiZn₂ from Alexandria", "solid RbZn₁₃ from the Materials Project"]}, "capture_of_a_carrier": {"charge_before": 0, "captures": "electron", "zero_phonon_line_eV": 2.97, "relaxation_energy_eV": 2.7, "mean_phonon_energy_meV": 49, "huang_rhys_factor": 55.7, "classical_barrier_to_nonradiative_capture_eV": 0.01, "emission_peak_if_radiative_eV": null, "emission_width_at_300_K_eV": null}}, "structure": {"cell": {"a": 8.142, "b": 5.997, "c": 10.55}, "sites": [["Rb", "4c", 0.0172, 0.25, 0.185], ["Rb", "4c", 0.3407, 0.25, 0.9045], ["Zn", "4c", 0.2578, 0.25, 0.5825], ["H", "4c", 0.1949, 0.25, 0.4337], ["H", "4c", 0.459, 0.25, 0.5937], ["H", "8d", 0.1835, 0.0261, 0.652]], "relaxed_in": "r²SCAN", "starting_structure": "a calculated one from the Materials Project"}, "ground_state": {"method": "r²SCAN", "program": "our DFT code", "energy_above_hull_meV_per_atom": 0, "magnetic_order": "none"}, "notes_on_the_results": {"notes": ["Aligned by the mean electrostatic potential, HSE06's valence-band top lies 0.47 eV below r²SCAN's, and its conduction-band bottom 0.14 eV above r²SCAN's, whose gap is 4.58 eV with the supercell's settings. Unless it is said below, a deep level stays put while those edges move, so its depth changes by that edge's shift.", "The level (+1/−1) takes more than one electron at once (negative U), and there the charge 0 lies 0.49 eV higher.", "At a charge of −1, it has 4 H at 1.84 Å, where Zn had 4 H at 1.65 Å. At a charge of +1, it has 3 H at 1.68 to 2.00 Å, where Zn had 4 H at 1.65 Å (of which 1 H is now 2.15 Å away), and one H atom has moved 2.8 Å off its site, and two H have formed a bond of 0.78 Å.", "By these energies the crystal can't form from H₂ at 1000 K and 1 bar (−0.71 eV for H), so the growth that needs the least of that gas is taken, whether or not it is the best.", "At a charge of 0 the defect can capture an electron from the conduction-band bottom, which frees 2.97 eV. The atoms then move, by 6.3 amu^½ Å in mass-weighted distance, and give 2.70 eV to phonons, so the emission peaks at 0.27 eV. Of that relaxation, 0.34 eV is the correction for the cell's size, mostly for the ions' polarisation beyond it. The motion and its forces are only those within the cell. By the forces that set off that motion, the phonons' mean energy is 49 meV, and so the Huang–Rhys factor is 56. That makes the band 0.85 eV wide at half its height in the cold, and 1.00 eV at 300 K. The two states' parabolas cross 0.01 eV up, which is the classical barrier to capture without light. Any error in HSE06's gap passes into these energies. This capture is at the level (0/−1), 2.22 eV above the valence-band top and 2.97 eV below the conduction-band bottom. That isn't among the levels above, since the state at a charge of 0 misses being stable by 0.49 eV where it comes nearest. In that state, with one unpaired electron and 72% of the atoms' spin on two H, one Li and four Rb, it has 4 H at 1.71 to 1.77 Å, where Zn had 4 H at 1.65 Å, and lies 0.3 Å off the site, and 2 H atoms have moved 1.0 Å off their sites. Stiff modes rule the phonons' mean energy, so the Huang–Rhys factor is a lower bound. By these energies so much of what the capture frees goes to phonons that it would hardly give light, so its peak and width are only for information. In our tests in GaN, this method's emission peaks were 0.15 to 0.9 eV too low.", "With the Fermi level less than 1.05 eV above the valence-band top, or less than 0.82 eV below the conduction-band bottom, its energy is below zero, so it would form until it had pushed the Fermi level back."]}, "run_times": {"this_property": ["Our DFT code, r²SCAN single point (28 atoms, 24 k-points): 13 s on 4 vCPUs (AMD EPYC).", "Our DFT code, HSE06 single point with band energies (28 atoms, 18 k-points, bands at 4 k-points): 2.6 min on 16 vCPUs (AMD EPYC).", "Our DFT code, r²SCAN single point with band energies (28 atoms, 54 k-points, bands at 4 k-points): 7 s on 16 vCPUs (AMD EPYC).", "Our DFT code, r²SCAN DFPT Γ-point phonons, permittivity and Born charges with their ground state (28 atoms, 24 k-points, further k-points of its own for the field's response): 58 s on 16 vCPUs (AMD EPYC).", "pydefect, finite-size charge corrections, 11 runs: 2 s each on 4 vCPUs, summing to 22 s.", "Its runs, timed or not, include those on the perfect crystal, and any on an element, but not those behind its hull of competing phases."]}}